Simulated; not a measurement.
{"formula": "C6H11NO3", "space_group": "P2_1", "property": "relaxed structure and formation energy", "method": {"name": "r²SCAN+rVV10", "program": "dft", "known_error": "On molecular and organic crystals with hydrogen in our tests, none with a Hubbard U, it put 14 formation energies 0.1 eV per atom below their measured enthalpies, and made volumes 5% too small, on average. Its competing phases and elements may have used any of our builds. Put on one zero, their energies agreed within 0.13 meV per atom in nine of ten, but about one magnetic run in fifty ended in another state."}, "notes": ["The hull is built from a list of measured and predicted phases of these elements, in the same method. Most of those were relaxed by a learned potential and then loosely by DFT, which in a few left the potential's cell as it was.", "The formation energy leaves out zero-point energy, which matters with so much hydrogen, and in our tests those of compounds rich in N–H bonds lay 0.06 to 0.19 eV per atom below their measured enthalpies.", "The cohesive energy is relative to free atoms, and not to free molecules.", "An organic compound can lie far above the hull and still keep, since its bonds change only over high barriers.", "The groups are judged by their atoms' distances, and leave out bonds to metals.", "A label such as C1 counts that element's sites, in the structure's order.", "The formation energy is relative to graphite, H₂ molecules, O₂ molecules and N₂ molecules.", "In a crystal of molecules, the gap in r²SCAN+rVV10 was typically 35 to 45% narrower than by G₀W₀ in our tests."], "caution": "Some of these results are doubtful; see the notes after them.", "structure": {"cell": {"a": 6.528, "b": 5.703, "c": 8.787, "beta": 100.2}, "sites": [["C", "2a", 0.0588, 0, 0.3383], ["C", "2a", 0.0632, 0.8279, 0.8565], ["C", "2a", 0.1234, 0.6209, 0.7641], ["C", "2a", 0.2738, 0.9463, 0.9138], ["C", "2a", 0.3878, 0.5712, 0.5937], ["C", "2a", 0.4005, 0.8982, 0.7859], ["H", "2a", -0.0107, 0.7746, 0.953], ["H", "2a", 0.0403, 0.447, 0.2191], ["H", "2a", 0.1829, 0.8472, 0.5883], ["H", "2a", 0.2152, 0.4938, 0.8409], ["H", "2a", 0.2571, 0.1352, 0.9296], ["H", "2a", 0.2771, 0.4674, 0.514], ["H", "2a", 0.2854, 0.8464, 0.1277], ["H", "2a", 0.4336, 0.054, 0.723], ["H", "2a", 0.4873, 0.6708, 0.5303], ["H", "2a", 0.4836, 0.4616, 0.6793], ["H", "2a", 0.455, 0.3089, 0.1658], ["O", "2a", 0.1027, 0.0679, 0.4765], ["O", "2a", 0.1515, 0.8461, 0.2748], ["O", "2a", 0.3792, 0.841, 0.0514], ["N", "2a", 0.2689, 0.7363, 0.6738]], "relaxed_in": "r²SCAN+rVV10", "before_relaxation": {"source": "a measured one from the Crystallography Open Database", "space_group": "P2_1", "cell": {"a": 6.671, "b": 5.781, "c": 8.888, "beta": 100.68}, "sites": [["C", "2a", 0.0611, 0, 0.3376], ["C", "2a", 0.0631, 0.8249, 0.8555], ["C", "2a", 0.1195, 0.6191, 0.7639], ["C", "2a", 0.2687, 0.9402, 0.9121], ["C", "2a", 0.3802, 0.5672, 0.5964], ["C", "2a", 0.3921, 0.8925, 0.7856], ["H", "2a", 0.001, 0.7787, 0.9406], ["H", "2a", 0.022, 0.4287, 0.2104], ["H", "2a", 0.187, 0.8317, 0.5957], ["H", "2a", 0.196, 0.5087, 0.8294], ["H", "2a", 0.257, 0.1017, 0.9242], ["H", "2a", 0.2858, 0.4666, 0.5283], ["H", "2a", 0.295, 0.8357, 0.115], ["H", "2a", 0.416, 0.0287, 0.7308], ["H", "2a", 0.4644, 0.6536, 0.5364], ["H", "2a", 0.4683, 0.4728, 0.6732], ["H", "2a", 0.477, 0.3077, 0.1735], ["O", "2a", 0.1032, 0.0631, 0.4749], ["O", "2a", 0.1532, 0.8522, 0.2729], ["O", "2a", 0.3752, 0.8345, 0.0484], ["N", "2a", 0.2625, 0.7318, 0.6743]]}}, "values": {"formation_energy_eV_per_atom": -0.414, "energy_above_hull_meV_per_atom": 147, "cohesive_energy_eV_per_atom": 4.48, "band_gap_eV": 5.64, "gap_is_direct": false, "least_direct_gap_eV": 5.71, "density_g_per_cm3": 1.5, "volume_Å3_per_atom": 7.67, "magnetic_order": "none", "covalent_groups_of_non_metals_per_formula_unit": {"C6H11NO3": 1}, "dimensions_of_bonding": 0, "is_polar": true, "nearest_neighbours_Å": {"H–O": 0.99, "H–N": 1.06, "C–H": 1.09, "C–O": 1.25}, "neighbours": {"C1": "2 O at 1.25 and 1.26 Å (127° apart) and 1 C at 1.52 Å", "C2": "2 H at 1.09 and 1.10 Å (110° apart) and 2 C at 1.52 and 1.53 Å (C–C–C 102°)", "C3": "1 H at 1.09 Å, 1 N at 1.49 Å and 2 C at 1.52 Å", "C4": "1 H at 1.09 Å, 1 O at 1.41 Å and 2 C at 1.53 Å", "C5": "3 H at 1.09 Å and 1 N at 1.48 Å", "C6": "2 H at 1.09 Å (110° apart), 1 N at 1.50 Å and 1 C at 1.53 Å (N–C–C 106°)", "H1, H2, H4, H5, H6, H8, H9, H10 and H11": "1 C at 1.09 to 1.10 Å", "H3": "1 N at 1.06 Å, facing 1 O at 1.63 Å (N–H···O 164°)", "H7": "1 O at 0.99 Å, facing 1 O at 1.68 Å (O–H···O 173°)", "O1 and O2": "1 C at 1.25 to 1.26 Å", "O3": "1 H at 0.99 Å and 1 C at 1.41 Å", "N": "1 H at 1.06 Å and 3 C (1 at 1.48, 1 at 1.49 and 1 at 1.50 Å)"}, "lowest_mixture_of_other_formulas": [{"formula": "NH3·H2O", "space_group": "Pbca", "share_of_atoms": 0.333, "formation_energy_eV_per_atom": -0.675}, {"formula": "H2O", "space_group": "R-3", "share_of_atoms": 0.286, "formation_energy_eV_per_atom": -1.067, "structure_is_from": "the Materials Project"}, {"formula": "C", "share_of_atoms": 0.262}, {"formula": "CH4", "space_group": "I-43m", "share_of_atoms": 0.119, "formation_energy_eV_per_atom": -0.258, "structure_is_from": "the Materials Project"}], "energy_above_that_mixture_meV_per_atom": 147}, "measured": ["Measured at 120 K: a = 6.671 Å, b = 5.781 Å, c = 8.888 Å and β = 100.68° (Yapp et al., Acta Crystallographica E, 2002; COD 2201566). The relaxed volume is 4.4% smaller. In the measured cell, the relaxed fractional coordinates put every atom but H within 0.06 Å of its measured place, and every H within 0.20 Å. A measured place of H is often rough, above all where it was found with X-rays, which hardly see H and put it too near the atom that it is bonded to.", "Measured: volume 8.02 Å³/atom (120 K, diffraction)."], "notes_on_the_results": {"notes": ["DFT reaches this structure both by itself and after a learned potential has taken the relaxation's first steps. No distortion of lower symmetry was looked for, except any that an order of spins or orbitals brings, so the crystal may be unstable against one.", "The strongest bonds, judged by their lengths, form separate C₆H₁₁O₃N groups, and the shortest contact between those is H–O at 1.63 Å. Between atoms other than H it is O–N at 2.66 Å.", "Learned potentials relaxed some other structures of this formula and put them higher, and DFT didn't calculate them, so one may still be lower. The nearest is in space group P2_1/c, and is estimated to lie about 20 meV per atom higher.", "The relaxed crystal is itself among the listed phases, and the Materials Project or the COD lists a sample in its space group.", "No moments survive from a start with parallel spins.", "The band gap is indirect, from Γ to a point near k = (0.43, 0, 0.21). The least direct gap lies at Γ. Here k is in the reciprocal axes of the conventional cell."]}, "run_times": {"relaxation_and_ground_state": ["The learned potential PET-MAD, first guess at the structure, which DFT may not use (42 atoms): 27 s on 4 vCPUs (AMD EPYC).", "r²SCAN+rVV10 single point (42 atoms, 36 k-points, spin-polarised): 44 s on 4 vCPUs (Intel Xeon 6975P-C).", "r²SCAN+rVV10 single point (42 atoms, 36 k-points, spin-polarised): 16 s on 16 vCPUs (AMD EPYC).", "r²SCAN+rVV10 relaxation, 2 runs (42 atoms): 20 s (120 k-points, 2 steps) and 28 s (36 k-points, 13 steps) on 16 vCPUs.", "r²SCAN+rVV10 relaxation (42 atoms, 18 k-points, 10 steps): 22 s on 4 vCPUs (AMD EPYC 9R45).", "r²SCAN+rVV10 relaxation (42 atoms, 18 k-points, 7 steps): 5 s on one H100 GPU.", "r²SCAN+rVV10 single point with band energies (42 atoms, 36 k-points, bands at 92 k-points): 3 s on one H100 GPU.", "r²SCAN+rVV10 single point with band energies (42 atoms, 36 k-points, bands at 17 k-points): 27 s on 4 vCPUs (Intel Xeon 6975P-C).", "Together these used 25 vCPU-minutes and 8 s of an H100."]}}